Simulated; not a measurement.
{"formula": "GaAl3O6", "space_group": "P-1", "property": "refractive index and optical absorption", "method": {"name": "r²SCAN by independent particles, moved to HSE06's gap, without excitons, local fields, phonons or spin–orbit coupling", "program": "dft", "known_error": "In our tests on 54 crystals with direct gaps over 1.2 eV, it missed the refractive index measured below the gap by 3% on average, while Abbe numbers were about a quarter too high, and absorption near the edge was often only half the measured."}, "notes": ["The remaining notes are on the crystal's structure and ground state.", "The gap in r²SCAN is typically 20 to 30% too narrow, by our tests."], "structure": {"cell": {"a": 5.67, "b": 5.864, "c": 6.13, "alpha": 76.17, "beta": 76.28, "gamma": 89.99}, "sites": [["Ga", "2i", 0.2041, 0.2051, 0.181], ["Al", "2i", 0.2035, 0.7043, 0.1822], ["Al", "2i", 0.3173, 0.0799, 0.6822], ["Al", "2i", 0.3179, 0.579, 0.6813], ["O", "2i", 0.1093, 0.3299, 0.6803], ["O", "2i", 0.1165, 0.8329, 0.6678], ["O", "2i", 0.2577, 0.5078, 0.003], ["O", "2i", 0.2586, 0.9907, 0.0034], ["O", "2i", 0.433, 0.6613, 0.3453], ["O", "2i", 0.4389, 0.1643, 0.3518]], "relaxed_in": "r²SCAN", "starting_structure": "an ordered model of a disordered alloy, made by putting other elements into a structure from the Materials Project or the Crystallography Open Database and relaxing it with the learned potential PET-OMat"}, "values": {"refractive_index_at_long_wavelengths": 1.73, "electronic_permittivity": 2.98, "refractive_index_at_589_nm": 1.74, "refractive_index_at_589_nm_by_polarisation": {"nearly perpendicular to the ab plane": 1.73, "at 4° from b": 1.74, "nearly perpendicular to the bc plane": 1.74}, "birefringence_at_long_wavelengths": 0.011, "birefringence_at_589_nm": 0.011, "abbe_number": 68, "onset_of_direct_absorption_at_1_per_μm_eV": 5.99, "onset_above_band_gap_eV": 0.23, "onset_of_direct_absorption_at_10_per_μm_eV": 6.88, "direct_absorption_at_589_nm_per_μm": 0, "efficiency_of_an_ideal_solar_cell_0.5_μm_thick_by_direct_absorption_percent": 0.0}, "ground_state": {"method": "r²SCAN", "program": "dft", "energy_above_hull_meV_per_atom": 12, "magnetic_order": "none"}, "notes_on_the_results": {"notes": ["Every transition is moved up by 1.10 eV, which makes the least direct gap 5.93 eV, as in HSE06. The band gap in HSE06 is 5.77 eV, and without phonons nothing is absorbed between the two.", "The transition across r²SCAN's least direct gap, at Γ, is allowed: its Kane energy 2|p|²/m is 2.75 eV, as a mean over polarisations.", "Some polarisation reaches 1 per μm at 5.93 eV, and at 6.64 eV all of them do, a spread of 0.71 eV. The first polarisation lies at 15° from a and the last along b, 90° apart.", "Up to 13 eV, the mean ε₂, smoothed, has a peak of 4.1 at 12.4 eV.", "The onsets share the error of HSE06's gap. In our tests on crystals other than halides to which it gave 4 to 6 eV, HSE06 missed 14 measured band gaps by 0.4 eV on average, nearly always too narrow, and 28 edges of absorption by as much, either way."]}, "run_times": {"this_property": ["HSE06 single point with band energies (20 atoms, 36 k-points, bands at 6 k-points): 21 s on 16 vCPUs (AMD EPYC).", "r²SCAN single point with independent-particle optics, 2 runs (20 atoms, 96 k-points): 8 s (1 k-point for the optics, 33 empty bands) and 88 s (48 empty bands) on 16 vCPUs.", "Together these used 31 vCPU-minutes."]}}